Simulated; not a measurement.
{"material": "amorphous Ta₀.₉La₀.₁O₂.₄ on Si", "family": "amorphous insulators on silicon, germanium and other cubic channels", "design": {"channel": "Si", "host": "Ta", "guest": "La", "share": 0.1, "nitrogen": 0}, "what": "band alignment of amorphous Ta₀.₉La₀.₁O₂.₄ and Si(001), as the mean of 10 stacks", "method": "A stack is periodic, with two abrupt interfaces on Si(001), and has no native oxide, interlayer, hydrogen or fixed charge. The insulator has just enough extra anions to take the electrons of the faces' cut bonds. The insulator was melted and quenched between the faces by the learned potential PET-MAD, with every mass set to 25 u, under restraints that keep the channel whole, its back bonds free of anions, the anions apart and the film unpolarised. Then r²SCAN relaxed it for up to about eight steps at one k-point, with the channel's inner planes held, and lined up the two sides by the potentials at their atoms. The insulator's edges are medians over 6 cells of the glass alone, which PET-MAD quenched and r²SCAN relaxed. They are from PBE0 with 1/ε∞ of exact exchange, in one snapshot of PET-MAD's zero-point and 300 K vibrations. The channel's edges are HSE06's at r²SCAN's lattice, with the valence edge raised as spin–orbit coupling raises r²SCAN's. The code is our DFT code, but for the channel's lattice and spin–orbit shift and the glass's ε∞, which are VASP's. The optical permittivity is from r²SCAN in VASP.", "check_against_measurements": {"summary": "This method failed its check, against internal photoemission from one group on 12 channels and photoemission from seven groups on silicon. Between channels, a change in the insulator's conduction edge over the channel's valence edge was 0.68 eV off (root mean square), where 0.5 was allowed and predicting no change gives 0.70. A change of insulator was 0.69 eV off for electrons, against 0.64, and 0.87 for holes, against 0.92. Without silica, both were about twice as far off as predicting no change. Against internal photoemission, the conduction edges of insulators other than silica lay 0.5 eV too low on silicon, on average, and 0.5 eV too high on germanium. Barriers for holes were 0.7 eV too high on average, and Al₂O₃'s and HfO₂'s on silicon 0.9 to 2.3 eV too high. Nine of the alloy channels weren't compared, SiGe among them. The channel's gap, which the barrier for electrons subtracts, is unchecked, as are the density, the permittivity and the bonds.", "properties": {}}, "caveats": ["The potential feels no long-range field, and it sets where the ions near the interface end up, and so the interface's dipole. Melting eight pairs again in r²SCAN moved their mean barriers by up to 0.7 eV, and the standard errors leave that out.", "A stack has a gap if r²SCAN gives it over 0.3 eV at its one k-point. The others are averaged in, and the mean is unsound if they are the majority.", "By our own rule, a cell is partly crystallised if its cations' strongest Bragg peak is over half a perfect crystal's. Glassy ones have 0.15 to 0.4 of it, and some lie between.", "The hybrid's gaps of these glasses can miss those of real films by about 2 eV either way. Silica's is 9.9 eV against a measured 8.9 (Afanas'ev and Stesmans, 2000)."], "against_photoemission": "This very pair wasn't compared. In the check's Ta₂O₅ on Si, the barrier for holes is 0.53 eV above one group's measured value. This design may miss by another amount.", "percent_of_stacks_with_a_gap": 90.0, "channel_gap_ev": 1.117, "values": {"electron_barrier_ev": 0.774, "hole_barrier_ev": 3.682, "insulator_gap_ev": 5.573, "density_g_cm3": 7.07, "optical_permittivity": 4.065}, "standard_errors_of_sampling": {"electron_barrier_ev": 0.107, "hole_barrier_ev": 0.108, "insulator_gap_ev": 0.078, "density_g_cm3": 0.098, "optical_permittivity": 0.071}, "standard_deviation_between_stacks_ev": 0.314, "with_the_glass_edges_from": {"r2scan": {"electron_barrier_ev": 0.13, "hole_barrier_ev": 2.805}, "hse06": {"electron_barrier_ev": 0.522, "hole_barrier_ev": 3.488}, "dielectric_dependent_pbe0_at_rest": {"electron_barrier_ev": 0.909, "hole_barrier_ev": 3.887}}, "partly_crystallised_but_counted_with_the_rest": {"stacks": "0 of 10", "cells_of_the_glass": "0 of 6"}, "definitions": "The barrier for holes is the channel's valence edge less the insulator's, and that for electrons is the insulator's conduction edge less the channel's. By our own rule, the glass's valence edge passes over one filled level for every 20 anions, which in oxides usually puts it 0.2 to 0.7 eV under the highest, and with nitrogen can put it further. Its conduction edge passes over up to as many empty levels that are spread over fewer than ten atoms.", "run_times": ["r²SCAN and HSE06 on the channel's crystal in our DFT code (8 atoms): 26 s on 16 vCPUs (Intel Xeon).", "melt, quench and vibrations of the glass with PET-MAD, 6 runs (102 atoms): 1,970 to 2,643 s each on 4 vCPUs (AMD EPYC).", "r²SCAN relaxation of the glass in our DFT code, 6 runs (102 atoms): 142 to 890 s each on 16 vCPUs (AMD EPYC, Intel Xeon).", "levels of the glass in our DFT code, once with HSE06 and twice with dielectric-dependent PBE0, 6 runs (102 atoms): 246 to 553 s each on 16 vCPUs (AMD EPYC).", "melt and quench of the insulator on the channel with PET-MAD, 10 runs (206 atoms): 891 to 1,404 s each on 16 vCPUs (AMD EPYC).", "r²SCAN relaxation of the stack in our DFT code, 10 runs (206 atoms): 92 to 307 s each on 16 vCPUs (AMD EPYC, Intel Xeon)."]}